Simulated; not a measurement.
{"formula": "MgAg5Ga", "space_group": "P4/mmm", "property": "plasma frequency and Fermi velocity", "method": {"name": "r²SCAN", "program": "The DFT code and BoltzTraP2 26.3.1", "known_error": "In our tests on 28 metals, its plasma frequencies missed the measured ones by 13% in the median and were mostly too high, most of all in the magnets Fe and FeSn, at 1.7 and 2.6 times the measured."}, "notes": ["BoltzTraP2 interpolated the bands from 390 irreducible k-points. The sums over the Fermi surface are at 300 K, without spin–orbit coupling. The plasma frequency is Drude's, unscreened. All electrons are taken to have one mean free path λ, which isn't calculated. Correlations that make electrons heavier are left out."], "values": {"plasma_frequency_eV": 7.73, "rms_fermi_velocity_1e5_m_per_s": 11.8, "resistivity_times_mean_free_path_1e-16_ohm_m2": 10.2, "lowest_plasma_frequency_eV": 7.49, "highest_plasma_frequency_eV": 7.84, "resistivity_times_mean_free_path_along_best_axis_1e-16_ohm_m2": 9.82, "resistivity_times_mean_free_path_along_worst_axis_1e-16_ohm_m2": 11.1}, "structure": {"cell": {"a": 4.259, "c": 7.011}, "sites": [["Mg", "1a", 0, 0, 0], ["Ag", "1c", 0.5, 0.5, 0], ["Ag", "4i", 0, 0.5, 0.2809], ["Ga", "1d", 0.5, 0.5, 0.5]], "relaxed_in": "r²SCAN", "starting_structure": "a calculated one from the Alexandria database"}, "ground_state": {"method": "r²SCAN", "program": "dft", "energy_above_hull_meV_per_atom": 69, "magnetic_order": "none"}, "notes_on_the_results": {"notes": ["The plasma frequency is 7.84 eV in the ab plane and 7.49 along c, with a root mean square of 7.73. On their own k-mesh, these sums have 0.30 states per eV and atom at the Fermi level.", "The resistivity times λ is 9.82 × 10⁻¹⁶ Ω m² in the ab plane and 11.1 along c, with a harmonic mean of 10.2."]}, "run_times": {"this_property": ["r²SCAN single point with band energies, 2 runs (7 atoms, 384 k-points): 14 s (bands at 72 k-points) and 16 s (bands at 165 k-points) on 4 vCPUs (AMD EPYC).", "r²SCAN single point with band energies, 3 runs (7 atoms, 384 k-points): from 8 s (bands at 320 k-points) to 10 s (bands at 390 k-points) on 16 vCPUs (AMD EPYC), summing to 27 s.", "BoltzTraP2, band interpolation and Boltzmann transport, 3 runs (7 atoms, 6 bands): from 8 s (165 irreducible k-points) to 11 s (72 irreducible k-points) on 4 vCPUs (AMD EPYC), summing to 29 s.", "Together these used 11 vCPU-minutes."]}}